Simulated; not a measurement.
{"formula": "DyOF", "space_group": "R-3m", "property": "doping limits", "method": {"name": "r²SCAN supercells of the charged native defects, at one k-point, corrected for their size, and set against HSE06's band edges", "program": "VASP 6.6.1, with our DFT code for the band edges and the permittivity, and pydefect 0.10.1 for the correction", "known_error": "Where two crystals' limits differed by 0.75 eV or more, the one with the lower value had reached the higher measured carrier density in 26 of 26 p-type pairs, mostly against three oxides, and 36 of 47 n-type ones, and in wide gaps the limits can be too hopeful by 0.7 eV or more."}, "notes": ["The limits are from vacancies of Dy, O and F; interstitial Dy, O and F; the antisites F on O, F on Dy, O on Dy, Dy on F, Dy on O and O on F. Net charges are in brackets, with any spin. With its electrons paired, each is taken at its usual charges, or, if it has none, at growing charges of both signs, up to one that is too great for it, and beyond 4 only as far as its ions' full charges lead. Unpaired electrons are tried where one of those states has a level for them. A listed state needn't be the defect's stable one anywhere in the gap, and at a high charge may include carriers that the host traps beside it. The supercell has 66 atoms, and its images lie 10.0 Å apart. There, at one mean-value k-point, away from Γ, VASP relaxed 82 defect structures with PBEsol, and then, with r²SCAN, each defect's best at each charge that it held. A relaxation stops, often at its first step in the second functional, once it is predicted to gain under 4 meV more in the first or 8 meV in the second, and that gain is counted. One that runs out of steps may have up to 50 meV left. The size correction (after Kumagai and Oba) uses a static permittivity of 11.8 to 12.5 by axis.", "A limit is the Fermi level at which the first of these native defects costs nothing, and says nothing of whether a dopant dissolves or is shallow. The growth may be as rich in F as the element is at 0 K, and isn't limited by the hot gas.", "The remaining notes are on the crystal's structure and ground state.", "Dy is calculated as trivalent, with its 4f electrons held in the core, so their moment and levels are left out. Its PAW file is pslibrary's, regenerated with an added f projector that was set by agreement with VASP.", "The gap in r²SCAN is usually too narrow, but the 4f levels that are left out, above all Pr's and Tb's, can really lie inside a wide gap, and make the real one narrower still."], "caution": "Some of these results are doubtful; see the notes after them.", "values": {"host_band_gap_eV": 6.66, "p_type_limit_above_valence_band_eV": 1.74, "n_type_limit_below_conduction_band_eV": 1.01, "growth_for_these_limits": "the best for each doping"}, "structure": {"cell": {"a": 3.789, "c": 18.845}, "sites": [["Dy", "6c", 0, 0, 0.2417], ["O", "6c", 0, 0, 0.1213], ["F", "6c", 0, 0, 0.3696]], "relaxed_in": "r²SCAN", "starting_structure": "a calculated one from the Materials Project"}, "ground_state": {"method": "r²SCAN", "program": "our DFT code", "energy_above_hull_meV_per_atom": 0, "magnetic_order_without_4f_moments": "none"}, "notes_on_the_results": {"notes": ["Aligned by the mean electrostatic potential, HSE06's valence-band top lies 0.73 eV below r²SCAN's, and its conduction-band bottom 0.37 eV above r²SCAN's, whose gap is 5.56 eV with the supercell's settings. The 4f electrons of Dy are held in the core, so any band edge, level or trapping that they would bring is left out. The chemical potentials are bounded by the crystal's competing phases, calculated in our DFT code with r²SCAN at 0 K, and by O₂ at 1000 K and 1 bar, with free energies from CODATA and the NIST-JANAF tables. Any lower form of its own formula is ignored.", "p-type limit: 1.74 eV, counted from the valence-band top into the gap. With the Fermi level there, F on O (+) and the F vacancy (+) cost nothing. This is in the growth that favours p-type doping most, with chemical potentials, counted from the elements at 0 K, of −8.26 eV for Dy, −1.10 eV for O and −3.42 eV for F, in equilibrium with O₂ gas at 1000 K and 1 bar.", "In that growth, with the Fermi level at the valence-band top, the formation energies, in the order in which the donors would pin it, are −1.74 eV for F on O (+), −1.74 eV for the F vacancy (+), −2.62 eV for the O vacancy (2+), −1.59 eV for Dy on F (4+), −0.88 eV for Dy on O (5+), −0.30 eV for interstitial Dy (3+), 2.45 eV for Dy on O (4+, spin 1/2), 0.81 eV for interstitial F (+), 2.80 eV for Dy on F (3+, spin 1/2), 1.59 eV for the O vacancy (+, spin 1/2), 5.73 eV for Dy on O (3+), 3.86 eV for interstitial Dy (2+, spin 1/2), 5.02 eV for O on Dy (2+, spin 1/2), 6.81 eV for Dy on F (2+), 9.89 eV for Dy on O (2+, spin 1/2), 6.13 eV for O on Dy (+), 11.48 eV for Dy on F (+, spin 3/2) and 14.41 eV for Dy on O (+, spin 1). F on O (+) has 4 Dy at 2.37 to 2.43 Å, 3 F at 2.60 Å and 3 O at 2.72 Å, where O had 4 Dy at 2.26 Å, 3 F at 2.71 Å and 3 O at 2.78 Å.", "n-type limit: 1.01 eV, counted from the conduction-band bottom into the gap. With the Fermi level there, O on F (−) costs nothing. This is in the growth that favours n-type doping most, with chemical potentials, counted from the elements at 0 K, of 0.00 eV for Dy, −6.69 eV for O and −6.09 eV for F, in equilibrium with elemental Dy and solid Dy₃O₂F₅ (structure by analogy). The limit depends on how stable solid Dy₃O₂F₅ really is, for which only a predicted structure was used.", "In that growth, with the Fermi level at the conduction-band bottom, the formation energies, in the order in which the acceptors would pin it, are −1.01 eV for O on F (−), −0.71 eV for the F vacancy (2−, spin 1/2), −0.31 eV for the F vacancy (−), −0.17 eV for interstitial F (−), 0.04 eV for interstitial O (2−), 0.12 eV for the Dy vacancy (3−), 0.54 eV for F on Dy (4−), 1.66 eV for O on Dy (5−), 5.18 eV for Dy on F (5−, spin 1/2), 4.31 eV for Dy on F (4−), 4.54 eV for Dy on O (4−, spin 1/2), 4.75 eV for O on Dy (4−, spin 1/2), 4.18 eV for Dy on F (3−, spin 1/2), 4.45 eV for Dy on O (3−), 4.87 eV for F on Dy (3−, spin 1/2), 4.35 eV for Dy on F (2−), 4.63 eV for the Dy vacancy (2−, spin 1/2), 4.69 eV for Dy on O (2−, spin 1/2), 7.86 eV for O on Dy (3−), 4.07 eV for interstitial O (−, spin 1/2), 4.77 eV for Dy on F (−, spin 1/2), 10.19 eV for F on Dy (2−), 5.17 eV for Dy on O (−), 11.74 eV for O on Dy (2−, spin 1/2), 15.12 eV for F on Dy (−, spin 1/2) and 15.61 eV for O on Dy (−). Where a defect costs more at a greater charge, by these energies it never takes that charge with the Fermi level in the gap. O on F (−) has 4 Dy at 2.29 Å, 3 F at 2.68 Å and 3 O at 2.76 Å, where F had 4 Dy at 2.42 Å, 3 F at 2.58 Å and 3 O at 2.71 Å.", "HSE06 often falls short in a gap this wide. DD-RSH-CAM, a hybrid whose exact exchange follows the crystal's screening in r²SCAN, puts the band edges 8.5 eV apart, by our DFT code and without spin–orbit coupling. In oxides that is often 0.5 eV or more too wide. With its edges in place of HSE06's, the same defects would give a p-type limit of 3.03 eV and an n-type limit of 1.55 eV. In our tests on four oxides and nitrides, published n-type limits lay within about 0.2 eV of DD-RSH-CAM's, and three p-type ones between the two hybrids'.", "Interstitial F (2+), F on Dy (2+), F on Dy (+) and O on Dy (3+) are left out, since each doesn't hold that charge here, and takes electrons from the valence band or from distant atoms. Whether a defect holds a charge was tested only in PBEsol or r²SCAN, so a state that is left out might be held with the Fermi level between r²SCAN's band edge and HSE06's. A hole or an electron in a wide orbital that is made of a band's own states is taken to move with that band's edge from r²SCAN to HSE06. The formation energies above include that change, which is 0.37 eV for Dy on F (5−, spin 1/2)."]}, "run_times": {"this_property": ["Our DFT code, r²SCAN single point (6 atoms, 108 k-points): 5 s on 4 vCPUs (Intel Xeon).", "Our DFT code, HSE06 single point with band energies (6 atoms, 64 k-points, bands at 2 k-points): 18 s on 16 vCPUs (AMD EPYC).", "Our DFT code, r²SCAN single point with band energies (6 atoms, 256 k-points, bands at 4 k-points): 9 s on 4 vCPUs (AMD EPYC).", "Our DFT code, r²SCAN DFPT Γ-point phonons, permittivity and Born charges with their ground state (6 atoms, 108 k-points): 36 s on 4 vCPUs (AMD EPYC 9R45).", "pydefect, finite-size charge corrections, 136 runs: 2 to 3 s each on 4 vCPUs, summing to 5.1 min.", "Our DFT code, r²SCAN DFPT permittivity and Born charges with their ground state (6 atoms, 108 k-points): 25 s on 4 vCPUs (AMD EPYC).", "Our DFT code, RPA@r²SCAN dielectric matrix at one q-point with its ground state (6 atoms, 4 k-points, 701 empty bands, 150 eV screening cutoff): 6 s on 4 vCPUs (AMD EPYC).", "Our DFT code, DD-RSH-CAM single point (6 atoms, 64 k-points): 9 s on 16 vCPUs (AMD EPYC).", "Our DFT code, DD-RSH-CAM's screened stand-in single point with band energies (6 atoms, 64 k-points, bands at 2 k-points): 16 s on 16 vCPUs (AMD EPYC).", "Its runs, timed or not, include those on the perfect crystal, and any on an element, but not those behind its hull of competing phases."]}}